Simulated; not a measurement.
{"formula": "LaCu2Zn2", "space_group": "I4/mmm", "property": "Bader charges", "method": {"name": "r²SCAN, with Bader's analysis of the density", "program": "our DFT code", "known_error": "In our tests on over 100 crystals, our DFT code's and VASP's mean charges of an element differed by 0.01 e in the median, and by about 0.3 e at most, in perchlorates, where our DFT code's match a calculation with all the electrons."}, "notes": ["A Bader charge is not an oxidation state: in a salt it's usually smaller, and in an alloy it also counts how the atoms share the space.", "Our own script averages the atoms' charges, and gives any maximum of the density on a bond between two like atoms of a non-metal or metalloid to those atoms.", "Electrons between the atoms, as in an electride, count as an atom's unless the density has a maximum there."], "structure": {"cell": {"a": 4.089, "c": 10.825}, "sites": [["La", "2a", 0, 0, 0], ["Cu", "4e", 0, 0, 0.3847], ["Zn", "4d", 0, 0.5, 0.25]], "relaxed_in": "r²SCAN", "starting_structure": "a calculated one from the Alexandria database"}, "values": {"mean_charges_e": {"La": 1.5, "Cu": -0.62, "Zn": -0.13}, "mean_basin_volumes_Å3": {"La": 22.2, "Cu": 17.5, "Zn": 16.7}}, "ground_state": {"method": "r²SCAN", "program": "our DFT code", "energy_above_hull_meV_per_atom": 47, "magnetic_order": "none"}, "run_times": {"this_property": ["Our DFT code, r²SCAN single point with Bader charges (5 atoms, 972 k-points): 13 s on 4 vCPUs (AMD EPYC)."]}}